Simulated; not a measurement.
{"property": "adsorption energy", "adsorbate": "OH", "adsorbate_name": "hydroxyl radical", "adsorbate_formula": "HO", "surface": "bare monoclinic ZrO₂(-111)", "series": ["Adsorption of OHx on bare monoclinic ZrO₂(-111), changing the number of H", "Adsorption of the radicals CH3, NH2, OH and F on bare monoclinic ZrO₂(-111), changing the element", "Adsorption of OH on bare oxides, changing the oxide", "Adsorption of OH on monoclinic ZrO₂(-111), changing how the surface is ended"], "definition": "The energy of the slab with one adsorbate, less those of the relaxed clean slab and the free adsorbate, so that a negative one means binding. It has no zero-point, thermal or spin–orbit term.", "method": "Plane-wave PAW DFT, with a dipole correction and Gaussian smearing of 0.01 eV, extrapolated to none. r²SCAN+rVV10 relaxed the slabs at a cutoff of 570 eV with the Γ point. rev-vdW-DF2, RPBE-D3, HSE06-D3 and ωB97M-V are self-consistent single points on those structures, at 510 eV (570 for ωB97M-V). D3 is the dftd3 library's, with zero damping for RPBE and Becke–Johnson damping for HSE06. The free adsorbate is in a box, at Γ. The DFT code's cutoffs are the middle of a smooth edge, and its single points have its search for lower electronic states. Its runs with the adsorbate are spin-polarised, with the total moment held.", "slab": "The slab was cut from the bulk crystal, with 3 trilayers, of which the lowest is held. Its back is bare and relaxed. Its cell has 72 O and 36 Zr, and one adsorbate on one side, which is 0.75 per nm².", "search": "The learned potential PET-MAD with D3 proposed poses from 80 starts and 24 further moves. DFT took a few steps in 10 trials, and went on to relax 4. The search was for the whole molecule, and didn't look for its reactions, whose products may lie much lower. Starts were put in contact, so a barrier may lie between the gas and a structure here.", "known_errors": "Against 25 measured energies of small molecules on bare MgO, TiO₂ and ZnO, r²SCAN+rVV10 passed our check. It missed them by 0.12 eV on average (20% of their mean), always binding too strongly, and changes between like cases by 0.08 eV (23%). The other methods' errors in the energies were 9% in rev-vdW-DF2, 17% in RPBE-D3, 24% in HSE06-D3 and 19% in ωB97M-V. None of those adsorbates was a radical or a reactive fragment, so this case counts as unchecked. In 76 adsorptions of molecules on silicon and, less often, its oxide and nitride, mostly weak ones, the mean differences from our values corrected to CCSD(T) were 8% (0.05 eV) for r²SCAN+rVV10, 10% for rev-vdW-DF2, 12% for ωB97M-V, 15% for RPBE-D3 and 17% for HSE06-D3. In 70 random cases, two searches that were at least as thorough as this one differed by over 0.05 eV in five (by up to 1.2 eV, or about 50%), and in a sixth only one of them found a minimum with the molecule whole. So a lower structure is missed in a few per cent or more. In 25 cases, 1.3 to 2 times the area moved the energy by 0.02 eV on average (1%), and 0.19 at most. In 27 cases on nine crystalline faces, a slab half as thick again moved it by 0.01 eV on average (1%) and 0.08 at most, but on rutile TiO₂(110) the thickness moved it by up to 0.3 eV (12%).", "adsorption_energy_eV": {"r²SCAN+rVV10": -1.9, "rev-vdW-DF2": -1.87, "RPBE-D3": -1.55, "HSE06-D3": -1.66, "ωB97M-V": -1.81}, "agreement": "The 5 functionals agree on the sign. They span 0.35 eV, or 18% of r²SCAN+rVV10's value.", "in_r²SCAN+rVV10": {"geometry": {"about": "A bond here is a distance within 0.4 Å of the sum of two covalent radii, or 0.3 Å with H.", "binding": "Its O is bonded to 2 Zr of the surface.", "bonds_to_the_surface": {"adsorbate O to surface Zr (which had bonds to 6 O)": {"ang": [2.17, 2.38], "bond_index_ICOBI": [0.55, 0.34]}}, "height_of_its_lowest_O_over_the_outermost_O_ang": 0.36, "its_most_changed_bonds_free_and_adsorbed_ang": {"O–H": [[0.973, 0.964]]}, "largest_move_in_the_slab_but_for_H_ang": {"O": 0.38}, "shortest_distance_to_its_periodic_images_ang": 11.35}, "parts_of_the_energy_eV": {"straining_the_slab": 2.47, "straining_the_adsorbate": 0.0, "joining_the_two_in_those_shapes": -4.37}, "rVV10's_term_within_the_whole_eV": -0.15, "bader_charges_e": {"net_on_the_adsorbate's_atoms": -0.7, "at_its_closest_bonds_before_and_after": {"adsorbate O": [-0.56, -1.27], "surface Zr (which had bonds to 6 O)": [2.65, 2.68]}}, "dipole_of_the_free_adsorbate_debye": 1.64, "shift_of_the_vacuum_level_on_adsorption_eV": -0.05, "moments_muB": {"free_adsorbate": 1.0, "clean_slab": 0.0, "slab_with_the_adsorbate": 1.0, "of_which_on_the_adsorbate_by_hirshfeld": 0.0, "largest_on_an_atom_of_the_slab": {"O": 0.8}}, "vibrations": {"about": "Harmonic and unscaled. The slab is fixed but for atoms bonded to the adsorbate (unless 6.5 or more times as heavy as their partner), so some modes are partly the slab's. The zero-point change is with all of it fixed. The adsorbed list has only modes with over 12% of their kinetic energy on the adsorbate. Modes against the surface are rough, and those under 100 cm⁻¹ aren't listed.", "free_per_cm": [3716], "adsorbed_per_cm": [3774, 751, 664, 465, 299, 256, 244, 229, 193], "change_of_zero_point_energy_on_adsorption_eV": 0.15}, "other_relaxed_structures": [{"binding": "Its O is bonded to 3 Zr of the surface.", "closest_bonds": ["adsorbate O to surface Zr (which had bonds to 6 O), 2.16 Å", "adsorbate O to surface Zr (which had bonds to 7 O), 2.48 Å"], "energy_from_the_same_zero_eV": -1.86}], "structure": {"about": "In Å, from the slab's nearest atom, with z along the outward normal.", "cell_ang": [[11.97, 0.0, 0.0], [-4.981, 11.115, 0.0], [0.0, 0.0, 26.0]], "adsorbate": ["O 0.85 1.10 1.67", "H 0.42 1.82 2.13"], "nearest_atoms_of_the_slab": ["Zr 0.00 0.00 0.00", "Zr 2.85 1.44 0.43", "O 2.09 -0.59 0.51", "O 1.91 3.41 0.78", "O 1.22 1.53 -0.93", "O -1.24 1.79 -0.14", "Zr 0.02 3.43 -0.20", "O -1.08 4.18 1.26", "O -1.95 -0.54 0.45", "O 4.57 0.57 1.38"]}}, "orbital_levels_from_the_vacuum_eV": {"about": "A thin slab's edges differ from a thick crystal's, and may be those of either face. An empty level within 1.2 eV of the vacuum is left out.", "r²SCAN+rVV10": {"clean_slab_over_the_whole_zone": {"highest_filled": -6.85, "lowest_empty": -2.74}, "free_adsorbate": {"highest_filled": -7.69, "lowest_empty": -5.34}, "with_the_adsorbate_on_the_mesh": {"highest_filled": -6.83, "lowest_empty": -5.57, "shares_of_those_on_the_adsorbate": [0.0, 0.0]}}, "HSE06": {"clean_slab_over_the_whole_zone": {"highest_filled": -7.54, "lowest_empty": -2.34}, "free_adsorbate": {"highest_filled": -8.82, "lowest_empty": -4.72}, "with_the_adsorbate_on_the_mesh": {"highest_filled": -7.5, "lowest_empty": -4.97, "shares_of_those_on_the_adsorbate": [0.0, 0.0]}}}, "runs_below": "They are those on the slab with its adsorbate, and any that ran out of memory. The references' had like inputs, and are left out with their warnings. The first steps were stopped after six on purpose, which the DFT code can call a failure.", "run_times": ["search for poses with the learned potential PET-MAD-S 1.6.0 and D3 (110 atoms): 976 s on 16 vCPUs (AMD EPYC).", "r²SCAN+rVV10 first steps from several poses in the DFT code, 3 runs (110 atoms): 357 to 1,206 s each on 8 vCPUs (AMD EPYC).", "r²SCAN+rVV10 relaxation, 4 runs (110 atoms): 259 to 441 s each on 8 vCPUs (Intel Xeon).", "r²SCAN+rVV10 forces at displaced structures, for vibrations, in the DFT code (110 atoms): 1,556 s on 8 vCPUs (AMD EPYC).", "r²SCAN+rVV10 single point, 2 runs (110 atoms): 200 to 413 s each on 8 vCPUs (AMD EPYC).", "rev-vdW-DF2 and RPBE single points (110 atoms): 237 s on 8 vCPUs (AMD EPYC).", "HSE06 single point (110 atoms): 22 s on one H200.", "ωB97M-V single point (110 atoms): 90 s on one H200."]}